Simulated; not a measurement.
{"formula": "Y2Mo2Si2C", "space_group": "C2/m", "property": "optical response and colour of a metal", "method": {"name": "r²SCAN", "program": "dft", "known_error": "In our tests on 21 metals, its reflectance near 633 nm missed the measured one by 4 percentage points in the median, but by 19 to 28 in copper, TiN and AuAl₂, and in an earlier test by 38 in VN."}, "notes": ["The spectrum is that of independent particles, without local fields or spin–orbit coupling. The free electrons' damping isn't calculated, but taken as 0.1 eV. The transitions between bands are smeared by 0.1 eV, and their lifetimes, which would smooth peaks and dips, are left out.", "A reflectance is a flat surface's at normal incidence, and the colour is that of its mirror reflection in daylight. They and ε are means over polarisations. The film is free-standing and has that mean ε, and the sunlight is AM1.5G. The sphere is far smaller than the wavelength, and a value for a range is a mean over photon energy.", "The lowest plasmon is taken as the first energy at which ε₁ rises through zero with an ε₂ under 2, or under 5 if that zero is sharp. The strongest peak of energy loss can lie far higher. Over 8 eV ε₁ often grazes zero, so the plasmon can be many eV wide, and another zero could have counted. Its energy hasn't been tested against measurement."], "values": {"unscreened_plasma_energy_of_free_electrons_eV": 2.4, "least_unscreened_plasma_energy_over_polarisations_eV": 2.06, "polarisation_of_plasmon_and_onset": "in the direction in which the crystal conducts best", "lowest_plasmon_eV": 17.67, "interband_onset_eV": null, "reflectance_percent": {"450 nm": 48, "550 nm": 50, "633 nm": 50, "650 nm": 50}, "permittivity_at_633_nm": {"ε1": 6.3, "ε2": 21}, "interband_ε2": {"0.5 eV": 40, "0.75 eV": 31, "1 eV": 29, "1.25 eV": 26, "1.5 eV": 22, "2 eV": 20, "3 eV": 13, "5 eV": 9.8}, "colour_CIELAB": {"L*": 76, "a*": -2, "b*": 2, "C*": 3}, "sunlight_absorbed_by_an_opaque_piece_percent": 48, "daylight_through_a_10_nm_film_percent": 23, "width_of_hyperbolic_range_eV": 0.0, "absorption_of_a_small_sphere_in_water_um2_per_um3": {"400 to 700 nm": 14, "700 to 1350 nm": 5.0}, "mean_interband_ε2_from_800_to_2500_nm": 29}, "structure": {"cell": {"a": 11.093, "b": 3.818, "c": 7.146, "beta": 125.68}, "sites": [["Y", "4i", 0.4252, 0, 0.7044], ["Mo", "4i", 0.206, 0, 0.0833], ["Si", "4i", 0.132, 0, 0.6653], ["C", "2a", 0, 0, 0]], "relaxed_in": "r²SCAN", "starting_structure": "a calculated one, made by putting other elements into a structure from the Materials Project or the Crystallography Open Database and relaxing it with the learned potential PET-OMat"}, "ground_state": {"method": "r²SCAN", "program": "dft", "energy_above_hull_meV_per_atom": 0, "magnetic_order": "none"}, "notes_on_the_results": {"notes": ["The free electrons' plasma energy is 2.40 eV (2.6 at 18° from a, 2.5 at 54° from c and 2.1 along b). The plasmon is given for light polarised in the direction in which the crystal conducts best. That polarisation's ε₁ first rises through zero at 0.35 eV, but with an ε₂ of 80 that is too damped to count as a plasmon. The lowest zero that is sharp, or has little loss, is the plasmon at 17.67 eV.", "For light polarised in the direction in which the crystal conducts best, the ε₂ of the transitions between bands is already over 1 at 0.3 eV, the lowest energy that is looked at, so no onset is given. A clear window, in which it stays under 1 just above the plasmon, is looked for only where the plasmon lies under 5 eV.", "At 633 nm, by axis, ε is 3.4 + 19i at 19° from a, 6.0 + 26i along b and 9.5 + 17i at 16° from c. Depending on the polarisation, the reflectance runs from 43 to 55%, a contrast of 11 points by the unrounded values.", "The absorption of a small sphere of it in water has no strong, clear peak between 0.5 and 5 eV, but rises to 50 μm² per μm³ by 5 eV. The sphere's plasmon needs ε₁ near −3.5 and a small ε₂.", "From 4.53 eV to 6.21 eV, ε₁ is negative for one polarisation and positive for another, and that is the widest of several such stretches. But to count as hyperbolic it has to be larger in size than ε₂ in both, and no such range is 0.05 eV wide. Within that stretch it comes nearest at 5.92 eV, where ε is −1.3 + 6.3i along b and 1.0 + 7.4i at 8° from c."]}, "run_times": {"this_property": ["r²SCAN single point with independent-particle optics (7 atoms, 480 k-points, 57 empty bands, k·p interpolation between the k-points): 32 min on 4 vCPUs (AMD EPYC)."]}}